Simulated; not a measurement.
{"formula": "KFe3(HAsO4)2(AsO4)2", "space_group": "C2/c", "property": "electric field gradients and quadrupole couplings", "method": {"name": "r²SCAN+U (U = 2.5 eV on Fe)", "program": "dft", "known_error": "In our tests on 74 crystals, none a known magnet or with a U, 83 quadrupole couplings lay typically 10% from the measured ones, but small ones can be far off, and in four salts with nearly degenerate d orbitals Fe's Mössbauer splittings were mostly 1.6 to 3 times too large."}, "notes": ["The gradients are for atoms at rest. Vzz is the tensor's principal value of largest size. A coupling is the size of eQVzz/h, for the isotope's tabulated quadrupole moment Q (Stone, IAEA, INDC(NDS)-0833, 2021). A site's number counts its element's sites in the structure's order.", "Our tests had no ²H. Where water or a CH₃, NH₃ or NH₄ group turns, a measured coupling is an average, and can be far smaller.", "The remaining notes are on the crystal's structure and ground state.", "A non-collinear magnetic order, of which none was calculated, may be lower.", "In our tests on oxides, the gap in r²SCAN with a U missed measured ones by 0.5 eV on average, and was about as often too wide as too narrow.", "r²SCAN+U can choose the wrong magnetic order, or give one to a crystal that really has none."], "caution": "Some of these results are doubtful; see the notes after them.", "structure": {"cell": {"a": 19.081, "b": 6.603, "c": 11.002, "beta": 100.27}, "sites": [["K", "4e", 0, 0.1602, 0.25], ["Fe", "4c", 0.25, 0.25, 0], ["Fe", "8f", 0.1495, 0.4789, 0.2258], ["H", "8f", 0.0379, 0.2505, 0.6002], ["As", "8f", 0.0783, 0.3397, 0.9487], ["As", "8f", 0.1977, 0.0202, 0.7295], ["O", "8f", 0.0072, 0.1764, 0.9084], ["O", "8f", 0.071, 0.4559, 0.0817], ["O", "8f", 0.0808, 0.4902, 0.337], ["O", "8f", 0.1464, 0.1777, 0.2466], ["O", "8f", 0.1468, 0.2228, 0.6882], ["O", "8f", 0.1486, 0.1846, 0.9655], ["O", "8f", 0.2377, 0.441, 0.14], ["O", "8f", 0.24, 0.476, 0.8642]], "relaxed_in": "r²SCAN+U (U = 2.5 eV on Fe)", "starting_structure": "a measured one from the Crystallography Open Database"}, "values": {"sites": {"K": {"Vzz_1e21_V_per_m2": 1.96, "asymmetry": 0.29, "isotope": "39K", "quadrupole_coupling_size_MHz": 2.85, "highest_NQR_line_MHz": 1.45}, "Fe1": {"Vzz_1e21_V_per_m2": 5.86, "asymmetry": 0.8}, "Fe2": {"Vzz_1e21_V_per_m2": 1.26, "asymmetry": 0.53}, "H": {"Vzz_1e21_V_per_m2": 3.69, "asymmetry": 0.08, "isotope": "2H", "quadrupole_coupling_size_MHz": 0.255, "highest_NQR_line_MHz": 0.197}, "As1": {"Vzz_1e21_V_per_m2": 4.67, "asymmetry": 0.71, "Vzz_axis": "towards a neighbouring O", "isotope": "75As", "quadrupole_coupling_size_MHz": 35.1, "highest_NQR_line_MHz": 19.0}, "As2": {"Vzz_1e21_V_per_m2": 7.86, "asymmetry": 0.71, "isotope": "75As", "quadrupole_coupling_size_MHz": 59.1, "highest_NQR_line_MHz": 31.9}, "O1": {"Vzz_1e21_V_per_m2": -13.7, "asymmetry": 0.92, "isotope": "17O", "quadrupole_coupling_size_MHz": 8.46, "highest_NQR_line_MHz": 2.27}, "O2": {"Vzz_1e21_V_per_m2": 12.9, "asymmetry": 0.38, "isotope": "17O", "quadrupole_coupling_size_MHz": 7.96, "highest_NQR_line_MHz": 2.33}, "O3": {"Vzz_1e21_V_per_m2": 12.9, "asymmetry": 0.3, "isotope": "17O", "quadrupole_coupling_size_MHz": 7.99, "highest_NQR_line_MHz": 2.36}, "O4": {"Vzz_1e21_V_per_m2": 14.1, "asymmetry": 0.18, "isotope": "17O", "quadrupole_coupling_size_MHz": 8.72, "highest_NQR_line_MHz": 2.6}, "O5": {"Vzz_1e21_V_per_m2": 14.3, "asymmetry": 0.21, "isotope": "17O", "quadrupole_coupling_size_MHz": 8.87, "highest_NQR_line_MHz": 2.64}, "O6": {"Vzz_1e21_V_per_m2": 12.9, "asymmetry": 0.33, "isotope": "17O", "quadrupole_coupling_size_MHz": 7.96, "highest_NQR_line_MHz": 2.34}, "O7": {"Vzz_1e21_V_per_m2": 11.2, "asymmetry": 0.73, "isotope": "17O", "quadrupole_coupling_size_MHz": 6.95, "highest_NQR_line_MHz": 1.92}, "O8": {"Vzz_1e21_V_per_m2": 11.9, "asymmetry": 0.59, "isotope": "17O", "quadrupole_coupling_size_MHz": 7.35, "highest_NQR_line_MHz": 2.08}}}, "ground_state": {"method": "r²SCAN+U", "program": "dft", "energy_above_hull_meV_per_atom": 0, "magnetic_order": "antiferromagnetic"}, "notes_on_the_results": {"notes": ["By Löwdin's projections, As1's p orbital along the axis of Vzz holds 0.66 electrons, and the two across it 0.65 each on average; As2's p orbital along the axis of Vzz holds 0.66 electrons, and the two across it 0.66 each on average. These counts move charge from anions to cations, so they compare only between sites with like neighbours, and to about 0.03 electron. In our tests an imbalance of under 0.2 electron followed the gradient poorly.", "The gradients are those of the magnetic state, whose order, uneven filling of the orbitals or slight distortion can give a site a gradient or an asymmetry that the structure's symmetry forbids. Where it makes a site's atoms differ, the largest is given. Vzz runs from +1.11 to +1.26 at Fe2. An NQR line leaves out the hyperfine field of that order, which would split it.", "Where the asymmetry is near 1, Vzz's sign and axis say little."]}, "run_times": {"this_property": ["r²SCAN+U single point with electric field gradients (104 atoms, 36 k-points, spin-polarised): 4.5 min on 32 vCPUs (AMD EPYC).", "r²SCAN+U single point (104 atoms, 36 k-points, spin-polarised): 6.3 min on 32 vCPUs (AMD EPYC).", "Together these used 5.8 vCPU-hours."]}}